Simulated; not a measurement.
{"formula": "Na2ZnGeO4", "space_group": "Pc", "property": "elastic stiffness", "method": {"name": "r²SCAN, from the stresses under strains of about 1% with the atoms relaxed, at 0 K", "program": "dft", "known_error": "In our tests of r²SCAN on semiconductors and insulators without moments, the bulk modulus was typically 6% from the measured one (167 crystals), and the shear modulus 4%, mostly too high (57)."}, "notes": ["The constants are the independent ones, in Voigt's notation, with x along a and y in the plane of a and b.", "The first three moduli are a polycrystal's, as Hill's means of Reuss's and Voigt's bounds, and they give the sound speeds and the Debye temperature. The hydrostatic bulk modulus is a single crystal's, in the limit of zero pressure. The minimum conductivity is Cahill's estimate of what vibrations alone would carry in the same solid fully disordered, at high temperature, and isn't the crystal's.", "An elastically stable crystal can still have unstable vibrations.", "The remaining notes are on the crystal's structure and ground state.", "The gap in r²SCAN is typically 20 to 30% too narrow, by our tests."], "structure": {"cell": {"a": 5.314, "b": 5.573, "c": 8.9, "beta": 126.57}, "sites": [["Na", "2a", 0, 0.1793, 0], ["Na", "2a", 0.2526, 0.3197, 0.7552], ["Zn", "2a", 0.5157, 0.1864, 0.5054], ["Ge", "2a", 0.7675, 0.3157, 0.2527], ["O", "2a", 0.1222, 0.2939, 0.2784], ["O", "2a", 0.4788, 0.1544, 0.0501], ["O", "2a", 0.658, 0.3795, 0.7268], ["O", "2a", 0.8331, 0.206, 0.4584]], "relaxed_in": "r²SCAN", "starting_structure": "a measured one from the Crystallography Open Database"}, "values": {"bulk_modulus_GPa": 78.1, "shear_modulus_GPa": 29.7, "young_modulus_GPa": 79.0, "poisson_ratio": 0.33, "elastically_stable": true, "elastic_constants_GPa": {"C11": 111, "C12": 40.3, "C13": 67.4, "C22": 112, "C23": 80.4, "C33": 125, "C44": 42.5, "C55": 42.2, "C66": 21.9, "C15": -0.8, "C25": -1.3, "C35": 1.3, "C46": -0.9}, "density_g_per_cm3": 3.89, "hydrostatic_bulk_modulus_GPa": 75.8, "bulk_modulus_bounds_GPa": [75.8, 80.4], "shear_modulus_bounds_GPa": [27.3, 32.0], "universal_anisotropy_index": 0.91, "bulk_over_shear_modulus": 2.63, "young_moduli_along_x_y_z_GPa": [74.6, 59.7, 51.8], "linear_compressibilities_along_x_y_z_per_TPa": [6.43, 6.3, 0.48], "longitudinal_sound_speed_km_per_s": 5.5, "transverse_sound_speed_km_per_s": 2.76, "mean_sound_speed_km_per_s": 3.1, "debye_temperature_K": 390, "minimum_lattice_thermal_conductivity_W_per_m_K": 1.1}, "ground_state": {"method": "r²SCAN", "program": "dft", "energy_above_hull_meV_per_atom": 0, "magnetic_order": "none"}, "run_times": {"this_property": ["r²SCAN relaxation in a fixed cell for the elastic constants, 9 runs (16 atoms, 96 k-points): from 10 s (1 step) to 39 s (5 steps) on 16 vCPUs (AMD EPYC), summing to 3.5 min."]}}